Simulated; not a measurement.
{"formula": "LaTiF7", "space_group": "P2_1/c", "property": "surface energy and band edges", "of": {"face": "(1 0 0)", "termination": "F, with TiF4 at 1.86 Å beneath it as cut"}, "method": {"name": "r²SCAN on a slab, with HSE06 for the band edges that are marked so", "program": "dft", "known_error": "In our tests on ten faces, ionisation energies were on average 0.4 eV off in HSE06 and 0.8 in r²SCAN, and up to 1.1 and 1.7 too low (MgO), and seven faces' affinities 0.3 and 0.4 eV off on average, and up to 0.9 and 1.2; the surface energy is untested."}, "notes": ["The cut isn't flat, but goes round some atoms.", "The cut breaks 5.8 La–F (2.46 Å) bonds per nm², for the two new faces together.", "The slab is bare and stoichiometric. A learned potential (PET-OMat) chose its cut and starting positions, from which r²SCAN relaxed it, with its middle held. A reconstruction may have been missed.", "The remaining notes are on the crystal's structure and ground state.", "The gap of a halide in r²SCAN is typically 25 to 35% too narrow, by our tests."], "structure": {"cell": {"a": 9.221, "b": 5.577, "c": 12.375, "beta": 118.7}, "sites": [["La", "4e", 0.1891, 0.2399, 0.2631], ["Ti", "4e", 0.2763, 0.7445, 0.0426], ["F", "4e", 0.039, 0.6167, 0.7259], ["F", "4e", 0.046, 0.7352, 0.9504], ["F", "4e", 0.2632, 0.5534, 0.163], ["F", "4e", 0.2692, 0.0152, 0.1287], ["F", "4e", 0.2875, 0.5616, 0.4241], ["F", "4e", 0.2851, 0.0332, 0.4598], ["F", "4e", 0.4932, 0.2359, 0.3655]], "relaxed_in": "r²SCAN", "starting_structure": "a guess, made by putting other elements into another crystal's structure, and relaxing or resizing it with learned potentials", "slab": {"atoms": 108, "thickness_A": 24.3, "surface_cell": {"a": 5.58, "b": 12.37, "gamma": 90.0}}}, "values": {"surface_energy_J_per_m2": 0.28, "ionisation_energy_eV": 10.22, "electron_affinity_eV": 5.12, "ionisation_energy_hse06_eV": 11.33, "electron_affinity_hse06_eV": 4.61, "gap_at_face_eV": 5.11, "tensile_surface_stress_averaged_over_directions_N_per_m": 0.8, "outer_atoms_move_out_from_slab_middle_A": {"F": 0.04}}, "ground_state": {"method": "r²SCAN", "program": "dft", "energy_above_hull_meV_per_atom": 0, "magnetic_order": "none"}, "run_times": {"this_property": ["The learned potential PET-OMat, first guess at the structure, which DFT may not use (36 atoms): 10 s on 4 vCPUs (Intel Xeon).", "The learned potential PET-OMat, screening and relaxations of candidate slabs, 4 runs: from 3.5 min (at most 128 atoms, 1 face) to 12 min (at most 128 atoms, 12 faces) on 16 vCPUs (AMD EPYC), summing to 27 min.", "r²SCAN relaxation in a fixed cell, 6 runs (6 k-points, cell with vacuum): from 31 s (36 atoms, 8 steps) to 2.6 min (72 atoms, 14 steps) on 16 vCPUs (Intel Xeon), summing to 8.3 min.", "r²SCAN single point, 9 runs: from 16 s (36 atoms, 36 k-points) to 78 s (72 atoms, 12 k-points, cell with vacuum) on 16 vCPUs (Intel Xeon), summing to 6.2 min.", "r²SCAN single point, 2 runs (36 atoms, 24 k-points): 25 to 47 s each on 4 vCPUs (Intel Xeon).", "r²SCAN single point with band energies, 3 runs (cell with vacuum): from 1.9 min (72 atoms, 12 k-points, bands at 22 k-points) to 3.1 min (108 atoms, 8 k-points, bands at 22 k-points) on 16 vCPUs (Intel Xeon), summing to 7.0 min.", "r²SCAN single point with band energies, 2 runs (36 atoms, bands at 1 k-point): 21 s (12 k-points) and 36 s (18 k-points) on 4 vCPUs (Intel Xeon).", "HSE06 single point with band energies (36 atoms, 12 k-points, bands at 1 k-point): 38 s on 16 vCPUs (Intel Xeon).", "HSE06 single point, 2 runs (72 atoms, cell with vacuum): 2.3 min (3 k-points) and 3.2 min (6 k-points) on 16 vCPUs (Intel Xeon).", "Together these used 15 vCPU-hours.", "These runs were for 3 cuts of its faces together."]}}